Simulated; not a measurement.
{"formula": "SrZr(PO4)2", "space_group": "P-1", "property": "phonon spectrum", "method": {"name": "harmonic phonons by finite displacements in r²SCAN", "program": "The DFT code for the forces and phonopy 4.13 for the interpolation, with our own scripts for the force constants and sums", "known_error": "In our tests of r²SCAN on insulators without moments, the highest optical frequency at Γ, without any longitudinal shift, was typically 1.3% from the measured one (91 crystals) and the entropy at 298 K 1.2% (62), with nine in ten within about 6 and 4%, but one soft polar mode was 30% too low."}, "notes": ["The force constants are from frozen waves at 8 distinct wavevectors, on a superlattice that is at least 10 Å across.", "The LO–TO splitting is from Born charges and ε∞ found by perturbation theory with r²SCAN.", "The optical frequencies at Γ are without the shift of the longitudinal modes.", "The sums over the modes are given whether or not the crystal survives to each temperature, and leave out anharmonicity and thermal expansion.", "An instability between the calculated wavevectors could be missed, as could a weak one to a uniform strain.", "The Debye temperature is that of a Debye spectrum with the same mean frequency, and can lie far from the usual one, which rests on the sound waves.", "The dispersion's lines are in the reciprocal axes of the conventional cell, and run from Γ up to the wave that doubles the primitive cell. A point with * is interpolated, which is least sure for the lowest branches, and can make a real mode imaginary. At ζ = 0 the longitudinal modes have their shift for that direction.", "Wavevectors q are in the reciprocal axes of the conventional cell.", "The remaining notes are on the crystal's structure and ground state.", "The gap in r²SCAN is typically 20 to 30% too narrow, by our tests."], "values": {"has_imaginary_modes": false, "highest_frequency_cm-1": 1217, "optical_frequencies_at_gamma_cm-1": [60, 79, 88, 96, 113, 116, 123, 127, 140, 141, 150, 157, 158, 166, 187, 189, 196, 199, 208, 225, 229, 230, 242, 248, 259, 282, 283, 285, 291, 301, 315, 342, 358, 385, 390, 401, 416, 432, 473, 475, 491, 529, 538, 545, 555, 561, 577, 579, 583, 631, 646, 653, 653, 920, 951, 954, 959, 967, 975, 996, 1000, 1017, 1023, 1037, 1089, 1112, 1142, 1166, 1207], "highest_longitudinal_frequency_at_gamma_cm-1": 1217, "frequencies_at_zone_boundary_cm-1": {"q = (1/2, 0, 1/2)": [45, 62, 72, 98, 99, 102, 107, 123, 131, 138, 144, 144, 146, 156, 163, 166, 183, 186, 196, 201, 204, 222, 224, 240, 242, 251, 256, 274, 278, 279, 290, 299, 303, 307, 339, 355, 380, 381, 392, 418, 441, 469, 498, 498, 528, 532, 550, 552, 569, 577, 595, 600, 630, 634, 649, 651, 909, 944, 960, 965, 975, 985, 1010, 1018, 1026, 1026, 1096, 1110, 1134, 1160, 1165, 1181], "q = (0, 1/2, 0)": [52, 65, 70, 72, 75, 92, 97, 112, 117, 120, 128, 140, 140, 146, 151, 156, 163, 181, 191, 203, 204, 216, 220, 233, 237, 239, 250, 258, 278, 287, 288, 294, 304, 314, 340, 375, 390, 396, 400, 426, 434, 477, 478, 490, 532, 536, 544, 557, 563, 577, 580, 583, 642, 650, 658, 662, 928, 951, 958, 959, 967, 976, 996, 1000, 1020, 1022, 1036, 1107, 1124, 1148, 1206, 1211], "q = (0, 0, 1/2)": [54, 55, 60, 60, 86, 96, 100, 104, 120, 121, 131, 136, 141, 148, 151, 158, 166, 170, 193, 201, 208, 212, 220, 234, 242, 242, 247, 257, 273, 291, 298, 305, 315, 323, 346, 351, 387, 390, 405, 416, 436, 466, 481, 488, 538, 542, 552, 554, 575, 576, 583, 586, 625, 642, 657, 662, 945, 953, 958, 965, 975, 978, 997, 999, 1016, 1022, 1041, 1093, 1148, 1170, 1177, 1202], "q = (1/2, 0, 0)": [63, 64, 86, 99, 101, 112, 114, 125, 125, 138, 141, 143, 154, 161, 171, 174, 182, 184, 196, 196, 204, 207, 224, 228, 242, 245, 262, 270, 279, 287, 290, 298, 301, 321, 334, 338, 381, 388, 397, 404, 439, 471, 497, 503, 526, 531, 543, 557, 575, 577, 598, 601, 632, 634, 644, 654, 911, 943, 958, 965, 980, 986, 1011, 1019, 1030, 1030, 1091, 1098, 1131, 1166, 1170, 1181], "q = (1/2, 1/2, 0)": [65, 71, 88, 102, 105, 108, 115, 121, 133, 137, 141, 145, 147, 148, 170, 176, 187, 188, 195, 197, 201, 213, 225, 227, 241, 245, 260, 271, 277, 285, 290, 292, 304, 319, 331, 338, 384, 391, 395, 404, 444, 473, 497, 503, 524, 529, 543, 557, 572, 580, 596, 601, 627, 637, 645, 653, 912, 943, 957, 966, 981, 984, 1016, 1024, 1027, 1030, 1077, 1107, 1127, 1162, 1172, 1180], "q = (0, 1/2, 1/2)": [66, 66, 78, 78, 88, 90, 99, 112, 115, 121, 130, 131, 136, 144, 159, 163, 168, 183, 188, 191, 208, 217, 218, 222, 237, 243, 250, 254, 274, 280, 298, 302, 326, 330, 343, 347, 379, 383, 404, 423, 431, 469, 484, 487, 534, 538, 554, 557, 561, 578, 583, 585, 642, 653, 654, 666, 936, 954, 957, 962, 966, 976, 997, 998, 1017, 1019, 1040, 1114, 1129, 1145, 1202, 1202], "q = (1/2, 1/2, 1/2)": [69, 77, 80, 87, 96, 110, 117, 126, 127, 136, 136, 144, 146, 158, 171, 174, 178, 179, 189, 202, 202, 222, 224, 234, 240, 244, 256, 269, 278, 286, 293, 298, 300, 308, 336, 351, 376, 384, 396, 414, 448, 470, 496, 498, 528, 530, 550, 551, 569, 573, 599, 599, 633, 642, 643, 648, 909, 945, 958, 965, 976, 983, 1015, 1021, 1025, 1027, 1091, 1099, 1140, 1152, 1169, 1180]}, "dispersion_cm-1": {"(ζ, 0, 0)": {"ζ = 0": [0, 0, 0, 60, 79, 92, 103, 113, 116, 123, 127, 141, 143, 150, 158, 158, 167, 187, 189, 197, 199, 208, 226, 229, 235, 242, 259, 263, 283, 285, 291, 298, 315, 342, 348, 360, 386, 390, 404, 416, 447, 473, 488, 491, 529, 538, 545, 556, 565, 577, 581, 583, 634, 646, 653, 658, 920, 951, 956, 959, 975, 991, 996, 1015, 1023, 1037, 1081, 1095, 1133, 1142, 1182, 1207], "ζ = 1/4*": [53, 58, 66, 80, 93, 98, 112, 117, 124, 136, 136, 144, 151, 154, 163, 166, 174, 180, 198, 201, 204, 214, 221, 224, 239, 243, 254, 260, 273, 285, 290, 301, 307, 330, 340, 353, 383, 393, 399, 412, 442, 469, 495, 496, 526, 534, 545, 555, 568, 578, 591, 594, 632, 642, 647, 657, 914, 946, 957, 965, 976, 993, 1005, 1015, 1026, 1033, 1085, 1098, 1134, 1146, 1181, 1195], "ζ = 1/2": [63, 64, 86, 99, 101, 112, 114, 125, 125, 138, 141, 143, 154, 161, 171, 174, 182, 184, 196, 196, 204, 207, 224, 228, 242, 245, 262, 270, 279, 287, 290, 298, 301, 321, 334, 338, 381, 388, 397, 404, 439, 471, 497, 503, 526, 531, 543, 557, 575, 577, 598, 601, 632, 634, 644, 654, 911, 943, 958, 965, 980, 986, 1011, 1019, 1030, 1030, 1091, 1098, 1131, 1166, 1170, 1181]}, "(0, ζ, 0)": {"ζ = 0": [0, 0, 0, 60, 79, 88, 97, 113, 116, 127, 127, 141, 142, 150, 158, 158, 187, 188, 193, 199, 206, 208, 227, 229, 230, 242, 249, 259, 282, 285, 289, 291, 302, 315, 342, 383, 390, 393, 401, 416, 438, 473, 475, 491, 531, 538, 545, 556, 567, 577, 579, 583, 646, 649, 653, 663, 932, 951, 958, 959, 967, 975, 996, 1000, 1020, 1023, 1037, 1110, 1129, 1142, 1207, 1210], "ζ = 1/4*": [32, 43, 59, 62, 82, 88, 90, 110, 116, 123, 133, 138, 140, 147, 156, 158, 179, 184, 190, 201, 202, 214, 223, 232, 234, 240, 248, 259, 279, 286, 289, 292, 303, 314, 341, 379, 390, 396, 400, 421, 436, 474, 478, 490, 532, 537, 545, 556, 565, 577, 580, 583, 643, 650, 656, 663, 930, 951, 958, 959, 967, 975, 996, 1000, 1020, 1022, 1037, 1109, 1126, 1145, 1206, 1210], "ζ = 1/2": [52, 65, 70, 72, 75, 92, 97, 112, 117, 120, 128, 140, 140, 146, 151, 156, 163, 181, 191, 203, 204, 216, 220, 233, 237, 239, 250, 258, 278, 287, 288, 294, 304, 314, 340, 375, 390, 396, 400, 426, 434, 477, 478, 490, 532, 536, 544, 557, 563, 577, 580, 583, 642, 650, 658, 662, 928, 951, 958, 959, 967, 976, 996, 1000, 1020, 1022, 1036, 1107, 1124, 1148, 1206, 1211]}, "(0, 0, ζ)": {"ζ = 0": [0, 0, 0, 60, 79, 89, 100, 113, 116, 123, 127, 141, 141, 150, 158, 159, 166, 187, 189, 199, 199, 208, 225, 229, 242, 247, 259, 262, 282, 285, 291, 292, 315, 333, 342, 370, 386, 390, 405, 416, 435, 473, 475, 491, 538, 545, 546, 556, 572, 577, 582, 583, 632, 646, 653, 655, 947, 951, 959, 967, 975, 976, 996, 1002, 1018, 1023, 1037, 1093, 1142, 1165, 1184, 1207], "ζ = 1/4*": [31, 35, 55, 62, 75, 92, 106, 108, 116, 122, 124, 137, 143, 149, 153, 164, 166, 178, 192, 199, 206, 210, 218, 234, 238, 247, 254, 258, 276, 287, 294, 299, 313, 332, 344, 361, 386, 390, 405, 416, 436, 469, 478, 490, 538, 543, 549, 555, 574, 577, 582, 585, 628, 644, 655, 659, 946, 952, 958, 966, 975, 977, 997, 1000, 1017, 1022, 1039, 1093, 1145, 1167, 1181, 1204], "ζ = 1/2": [54, 55, 60, 60, 86, 96, 100, 104, 120, 121, 131, 136, 141, 148, 151, 158, 166, 170, 193, 201, 208, 212, 220, 234, 242, 242, 247, 257, 273, 291, 298, 305, 315, 323, 346, 351, 387, 390, 405, 416, 436, 466, 481, 488, 538, 542, 552, 554, 575, 576, 583, 586, 625, 642, 657, 662, 945, 953, 958, 965, 975, 978, 997, 999, 1016, 1022, 1041, 1093, 1148, 1170, 1177, 1202]}}, "density_of_states": {"bin_width_cm-1": 100, "percent_of_modes": [7, 20, 16, 10, 7, 11, 6, 0, 0, 9, 7, 6, 1]}, "mean_frequency_cm-1": 474, "mean_frequency_by_element_cm-1": {"Sr": 114, "Zr": 233, "P": 646, "O": 506}, "debye_temperature_of_the_mean_frequency_K": 910, "widest_gap_cm-1": 235, "branch_groups": [{"branches": 41, "range_cm-1": [0, 452], "kinetic_energy_percent": {"O": 62, "Sr": 15, "Zr": 14}}, {"branches": 3, "range_cm-1": [466, 503], "kinetic_energy_percent": {"O": 93}}, {"branches": 8, "range_cm-1": [523, 601], "kinetic_energy_percent": {"O": 73, "P": 26}}, {"branches": 4, "range_cm-1": [620, 674], "kinetic_energy_percent": {"O": 72, "P": 26}}, {"branches": 16, "range_cm-1": [909, 1217], "kinetic_energy_percent": {"O": 70, "P": 30}}], "zero_point_energy_meV_per_atom": 88.2, "vibrational_free_energy_meV_per_atom": {"50 K": 88, "100 K": 86, "200 K": 78, "298 K": 63, "600 K": -15, "1000 K": -170}, "vibrational_entropy_J_per_K_mol_atoms": {"50 K": 1.3, "100 K": 4.7, "200 K": 11.7, "298 K": 17.7, "600 K": 31.2, "1000 K": 42.8}, "isochoric_heat_capacity_J_per_K_mol_atoms": {"50 K": 2.9, "100 K": 7.3, "200 K": 13.1, "298 K": 16.6, "600 K": 21.7, "1000 K": 23.6}, "isochoric_specific_heat_at_298_K_J_per_g_K": 0.54, "mean_on_site_force_constant_N_per_m": {"Sr": 84, "Zr": 387, "P": 1019, "O": 344}, "rms_displacement_along_one_axis_at_298_K_Å": {"Sr": 0.101, "Zr": 0.068, "P": 0.072, "O": 0.098}, "rms_displacement_along_one_axis_at_0_K_Å": {"Sr": 0.044, "Zr": 0.033, "P": 0.04, "O": 0.059}, "rms_displacement_by_axis_at_298_K_Å": {"Sr": {"a": 0.11, "b": 0.083, "c": 0.108}, "Zr": {"a": 0.065, "b": 0.071, "c": 0.07}, "P": {"a": 0.065, "b": 0.073, "c": 0.076}, "O": {"a": 0.097, "b": 0.097, "c": 0.101}}}, "structure": {"cell": {"a": 5.143, "b": 7.753, "c": 7.911, "alpha": 92.6, "beta": 95.97, "gamma": 90.35}, "sites": [["Sr", "2i", 0.1988, 0.0241, 0.2705], ["Zr", "2i", 0.1614, 0.5268, 0.2224], ["P", "2i", 0.2847, 0.2492, 0.872], ["P", "2i", 0.2995, 0.7098, 0.6251], ["O", "2i", 0.0617, 0.6858, 0.7281], ["O", "2i", 0.0878, 0.2574, 0.7091], ["O", "2i", 0.192, 0.4175, 0.9663], ["O", "2i", 0.2387, 0.0872, 0.961], ["O", "2i", 0.2697, 0.5803, 0.4732], ["O", "2i", 0.3105, 0.8971, 0.5778], ["O", "2i", 0.4301, 0.7266, 0.1679], ["O", "2i", 0.4518, 0.3335, 0.2594]], "relaxed_in": "r²SCAN", "starting_structure": "a calculated one from the Materials Project"}, "ground_state": {"method": "r²SCAN", "program": "dft", "energy_above_hull_meV_per_atom": 5, "magnetic_order": "none"}, "notes_on_the_results": {"notes": ["The zone's boundary is listed only where a wave doubles the cell. The softest mode there has 54% of its kinetic energy on Sr, 30% on O and 15% on Zr."]}, "run_times": {"this_property": ["r²SCAN single point, 334 runs: from 8 s (24 atoms, 48 k-points) to 51 s (48 atoms, 24 k-points) on 16 vCPUs, summing to 2.1 h.", "r²SCAN DFPT permittivity and Born charges with their ground state (24 atoms, 36 k-points, further k-points of its own for the field's response): 16 s on 16 vCPUs (AMD EPYC).", "phonopy, phonon spectrum and thermal properties from given force constants (24 atoms): 32 s on 4 vCPUs (Intel Xeon).", "phonopy, phonon density of states from given force constants (24 atoms): 11 s on 4 vCPUs (Intel Xeon).", "phonopy, phonon dispersion from given force constants (24 atoms): 2 s on 4 vCPUs (Intel Xeon).", "Together these used 33 vCPU-hours."]}}